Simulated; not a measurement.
{"formula": "Na2Te2O5", "space_group": "C2/c", "property": "point defect", "of": {"defect": "Na vacancy", "site": ["Na", "8f", 0.1709, 0.0068, 0.706]}, "method": {"name": "HSE06 supercell at one k-point, with the atoms held where r²SCAN left them after a search in PBEsol, and corrected for its size", "program": "VASP 6.6.1, with our DFT code for the band gap and the permittivities, and pydefect 0.10.1 for the correction", "known_error": "This sort of defect wasn't checked systematically, but donors' levels deeper than 0.1 eV were 0.3 eV from measured ones on average, and anion vacancies' 0.5 eV; it binds localised holes less deeply than our study in r²SCAN, by up to 2 eV in the widest gaps."}, "notes": ["The remaining notes are on the crystal's structure and ground state.", "The gap in r²SCAN is typically 20 to 30% too narrow, by our tests."], "caution": "Some of these results are doubtful; see the notes after them.", "values": {"host_band_gap_eV": 4.09, "stable_charges": [0, -1], "further_charges_may_be_stable": true, "transition_levels": [{"charges": "0/-1", "above_valence_band_eV": null, "below_conduction_band_eV": null}]}, "structure": {"cell": {"a": 23.513, "b": 4.894, "c": 9.741, "beta": 102.63}, "sites": [["Na", "8f", 0.0511, 0.0174, 0.4111], ["Na", "8f", 0.1709, 0.0068, 0.706], ["Te", "8f", 0.06, 0.4954, 0.1779], ["Te", "8f", 0.1896, 0.4114, 0.4537], ["O", "8f", 0.046, 0.47, 0.861], ["O", "8f", 0.0523, 0.1194, 0.1549], ["O", "8f", 0.1459, 0.4958, 0.248], ["O", "8f", 0.1475, 0.0989, 0.4621], ["O", "8f", 0.2469, 0.252, 0.3654]], "relaxed_in": "r²SCAN", "starting_structure": "a measured one from the Crystallography Open Database"}, "ground_state": {"method": "r²SCAN", "program": "our DFT code", "energy_above_hull_meV_per_atom": 0, "magnetic_order": "none"}, "notes_on_the_results": {"notes": ["Charges from +1 to −1 were calculated, in a supercell of 72 atoms whose images lie 9.8 Å apart. There, at one mean-value k-point, away from Γ, VASP relaxed ten defect structures with PBEsol, and then, with r²SCAN, the best at each charge that the defect held. A relaxation stops, often at its first step in the second functional, once it is predicted to gain under 4 meV more in the first or 8 meV in the second, and that gain is counted. One that runs out of steps may have up to 50 meV left. The size correction (after Kumagai and Oba) uses a static permittivity of 6 to 40 by axis. Of two sites it is on the one that is lowest at a charge of −1, by 0.12 eV in PBEsol. Its other charges were started only there, and on another site its levels may differ.", "VASP then ran HSE06 on two of the defect's structures and on the perfect cell, with the atoms held. Those are the states that were stable in r²SCAN or might become so, and the hybrid hasn't tested any other charge. The valence-band top is the perfect cell's highest level, moved by r²SCAN's step from its k-point to the true top, and the gap of 4.1 eV is HSE06's by our DFT code. These values leave out spin–orbit coupling, which narrows the ground state's gap by 0.04 eV.", "As the Fermi level rises through the gap, the defect's charge goes from 0 to −1. (0/−1) isn't settled: at a charge of 0, the study in r²SCAN, with self-interaction taken out, traps its hole, and the hybrid binds it less than that study does, and by under 0.6 eV if at all, on a structure from that study. It isn't known whether the defect can turn positive.", "Counting from the valence-band top, the study from r²SCAN's energies, in the same gap, has (0/−1) at 0.84 eV. That study's energy at a charge of 0 isn't plain r²SCAN's, whose self-interaction tends to spread a carrier. The trapped hole's energy is taken from its orbital, as calculated in the same structure without that carrier.", "At a charge of −1, its 7 nearest O (at first 2.36 to 2.79 Å away) move about 0.1 Å outwards.", "With self-interaction taken out, the study in r²SCAN traps a hole 0.84 eV from the valence-band top, at a charge of 0. Methods can differ by half an eV or more on such a carrier, even on one structure.", "These further numbers aren't settled. A state at a charge of 0 isn't counted, since a carrier is bound less than in r²SCAN with its self-interaction taken out. If it is counted, then by HSE06's own states, at 0 and −1, (0/−1) lies 0.37 eV above the valence-band top.", "No starting structure put a second hole into the first one's distortion, so a state with two may lie lower than any here, which would deepen its level or add one.", "The study in r²SCAN has these doubts, which the hybrid hasn't tested. With the Fermi level at the conduction-band bottom, Te on Na's site and a distant vacancy of Te together cost 3.1 eV less, so there this vacancy may turn into such a pair.", "HSE06 often makes so wide a gap too narrow, by a few tenths of an eV or, in the widest, by over 2 eV, so levels may lie further from one edge or both than is given, and one just inside the true gap may be missed."]}, "run_times": {"this_property": ["Our DFT code, r²SCAN single point (36 atoms, 25 k-points): 34 s on 4 vCPUs (Intel Xeon Platinum 8259CL).", "Our DFT code, HSE06 single point with band energies (36 atoms, 10 k-points, bands at 4 k-points): 4.7 min on 16 vCPUs (Intel Xeon).", "Our DFT code, r²SCAN single point with band energies (36 atoms, 36 k-points, bands at 4 k-points): 36 s on 4 vCPUs (Intel Xeon 6975P-C).", "Our DFT code, r²SCAN DFPT Γ-point phonons, permittivity and Born charges with their ground state (36 atoms, 25 k-points, further k-points of its own for the field's response): 8 s on one H100 GPU.", "pydefect, finite-size charge corrections, 19 runs: 2 to 5 s each on 4 vCPUs, summing to 58 s.", "Its runs, timed or not, include those on the perfect crystal, and the semilocal search for the defect's structures."]}}